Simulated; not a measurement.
{"formula": "VS2", "space_group": "R3m", "property": "magnetocrystalline anisotropy and orbital moments", "method": {"name": "r²SCAN with spin–orbit coupling, by second variation with a local stand-in for r²SCAN's exchange–correlation kernel in the spins' response", "program": "dft", "known_error": "Our tests hardly cover such a crystal, and so don't give its error."}, "notes": ["These values belong to the calculated collinear order, which may well not be the real one, and another order would have others.", "Orbital moments are means over a site's atoms, within atomic spheres, in second variation, and positive where parallel to the atom's spin.", "The finest k-mesh has 1,352 points, with 69 empty bands and a smearing of 0.05 eV.", "The anisotropy is for 0 K, and includes the dipolar energy. We haven't tested the orbital moments against measurements.", "An element's sites are numbered as they come in the structure.", "The remaining notes are on the crystal's structure and ground state.", "r²SCAN+rVV10 can choose the wrong magnetic order, or give one to a crystal that really has none."], "caution": "Some of these results are doubtful; see the notes after them.", "values": {"anisotropy_constant_MJ_per_m3": -0.4, "anisotropy_energy_meV_per_magnetic_atom": -0.13, "easy_plane_at_right_angles_to": "c", "direction_is_clear_of_the_known_error": null, "orbital_moments_μB": {"spins along c": {"V": -0.008}, "spins along a": {"V": -0.004}}}, "structure": {"cell": {"a": 3.175, "c": 18.193}, "sites": [["V", "3a", 0, 0, 0], ["S", "3a", 0, 0, 0.2521], ["S", "3a", 0, 0, 0.4148]], "relaxed_in": "r²SCAN+rVV10", "starting_structure": "a calculated one from the Alexandria database"}, "ground_state": {"method": "r²SCAN+rVV10", "program": "dft", "energy_above_hull_meV_per_atom": 13, "magnetic_order": "antiferromagnetic", "kind_of_order_is_decided_in_this_method": false}, "notes_on_the_results": {"notes": ["In the calculated order, spins are parallel out to 5.50 Å, and opposed in all of the V–V pairs at 6.34 Å and in none at 6.35 Å. The real crystal's pattern can be another.", "These values may be far off, even in sign, since it is an insulator whose V has 0 of one spin's d orbitals, and none of the other's, over 80% full.", "Spin–orbit coupling is added to the collinear state by second variation. In r²SCAN the spin moments within atomic spheres are V ±0.92, S1 ±0.06, S2 ±0.07 μB. Without spin–orbit coupling, and on a rough k-mesh, the gap is about 0.2 eV.", "The spins come out lying in the plane at right angles to c. Along c they cost 0.132 meV per magnetic atom more, so K = −0.40 MJ/m³. In our tests on insulators semilocal functionals have missed by as much as this K, so which direction is easiest is in some doubt.", "In meV per magnetic atom, the energy along a less that along c is made of −0.119 from spin–orbit coupling in second variation and −0.013 from the dipolar fields of every atom's moment, an anion's too (without a sample's shape). Half the change in each element's spin–orbit energy is V −0.096, S −0.022. That splits what two elements cause together equally between them, and would add up to the first part if second order were exact.", "The DFT code's own check of how the spins respond is poor here, so second variation may be far off a self-consistent result.", "The remaining notes are on the crystal's structure and ground state.", "The magnetic order is undecided, since the lowest states are too close to rank with confidence.", "Calculated moments can open a gap as narrow as this crystal's in one that is really a metal, as r²SCAN's do in TaSe₂, though a real gap may also be wider."]}, "run_times": {"this_property": ["r²SCAN single point with force-theorem magnetic anisotropy, 2 runs (6 atoms, 169 k-points, spin-polarised): 32 s and 89 s (1,352-point k-mesh for the non-self-consistent bands) on 4 vCPUs (AMD EPYC).", "pymatgen, Ewald sums of magnetic dipoles: 1 s on 4 vCPUs (AMD EPYC).", "Together these used 8.1 vCPU-minutes."]}}